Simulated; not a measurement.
{"formula": "Eu2F5", "space_group": "C2/c", "property": "orbital make-up of the electronic states", "method": {"name": "r²SCAN, with Löwdin's projections of the states", "program": "our DFT code", "known_error": "In our tests on 61 crystals, our DFT code and VASP agreed within 0.05 eV on a centre and 1 point on a share nine times in ten, but another choice of orbitals often changes a share by 10 to 60% of itself, and typically moves a centre by 0.1 eV, or by 0.3 for an early metal's d and 0.7 for a metal's p."}, "notes": ["Our DFT code projects the states on free atoms' orbitals, made orthogonal by Löwdin's method, and our own script averages over energy, so counts and shares are approximate.", "A shell's centre is the mean energy of the middle 80% of its filled states, over all its element's atoms, and its marks are the means around their 10% and 90% points. Its count includes its share of the bonds, so a formally empty shell has one too.", "What a shell has below the lowest energy that is counted, as in the 2s bands of N, O and F, is left out, so its count can be short.", "Energies are from the Fermi level, and states are counted down to −12 eV. A shell may have gaps between its marks, so its centre is a mean and needn't be a level. Weight in a distant band can pull a mark far out, and the centre too.", "Densities of states are of both spins, and are converged to about 5%, except beside narrow peaks and in dips. Those at the Fermi level are averaged over about 0.1 eV, so beside a steep edge they take in its tail.", "The rest of the states lies in shells that aren't named, such as most elements' outer s, or in no orbital, as between the atoms. Most metals' empty p shells aren't projected on, so their neighbours' counts and shares take in part of that weight.", "The d shell of Eu is wide enough to take in part of the neighbours' states, so its weight in the filled states and at the Fermi level can be too high.", "These states are calculated without spin–orbit coupling, which would split Eu 4f.", "The remaining notes are on the crystal's structure and ground state.", "r²SCAN can make the volume of a compound of divalent Eu 5% too small. It also binds trivalent Eu too weakly, by about 0.6 eV for each Eu atom beyond its usual error, in our test against measurement.", "r²SCAN can choose the wrong magnetic order in a metal."], "caution": "The crystal's structure or ground state is in some doubt; see the notes after the results.", "values": {"filled_shells": {"Eu 5d": {"electrons_per_atom": 0.8, "centre_eV": -6.15, "lower_mark_eV": -6.8, "upper_mark_eV": -5.2}, "Eu 4f": {"electrons_per_atom": 6.5, "centre_eV": -0.7, "lower_mark_eV": -1.0, "upper_mark_eV": -0.3}, "F 2p": {"electrons_per_atom": 5.5, "centre_eV": -5.53, "lower_mark_eV": -6.6, "upper_mark_eV": -4.7}}, "states_at_the_fermi_level_per_eV_per_atom": 1.51, "mean_states_per_eV_per_atom_in_ranges_from_the_fermi_level": {"−1.5 to 0 eV": 1.24, "−0.3 to 0 eV": 0.48, "0 to 0.3 eV": 0.48, "0 to 1.5 eV": 0.095}, "shares_at_the_fermi_level_percent": {"Eu 4f": 97, "F 2p": 2, "the rest": 1}, "states_at_the_fermi_level_per_eV_per_atom_of_its_element": {"Eu 5d": 0.018, "Eu 4f": 5.16, "F 2p": 0.038}}, "structure": {"cell": {"a": 12.888, "b": 5.043, "c": 6.338, "beta": 100.46}, "sites": [["Eu", "8f", 0.1139, 0.2216, 0.0898], ["F", "4e", 0, 0.9097, 0.25], ["F", "8f", 0.0796, 0.3569, 0.4308], ["F", "8f", 0.2177, 0.0762, 0.835]], "relaxed_in": "r²SCAN", "starting_structure": "a guess, made by putting other elements into another crystal's structure, and relaxing or resizing it with learned potentials"}, "ground_state": {"method": "r²SCAN", "program": "our DFT code", "energy_above_hull_meV_per_atom": 23, "magnetic_order": "ferromagnetic", "kind_of_order_is_decided_in_this_method": false}, "notes_on_the_results": {"notes": ["Within 1.5 eV of the Fermi level the density of states, per eV and atom and averaged over about 0.1 eV, is highest (4.17) at −0.50 eV. It stays above half of that from −0.62 to −0.43 eV. Within 1.5 eV of the Fermi level it is lowest (0.000) at the upper end of that range.", "The remaining notes are on the crystal's structure and ground state.", "The crystal lies 23 meV per atom above another structure of this formula, one from our own calculations in space group C2/c too but with its atoms arranged differently.", "Its Eu has a moment of about 6 μB, which marks it as trivalent, or nearly so. The real trivalent ion has no moment in its ground state, since its orbital moment, which is left out here, cancels its spin. r²SCAN also puts its one empty majority-spin 4f level at or just above the Fermi level, which closes any real gap or makes it far too narrow.", "The magnetic order is undecided, since the lowest states are too close to rank with confidence.", "r²SCAN puts europium's filled 4f states too high, which often closes a gap, and then makes its magnetic order unreliable. In that functional the crystal's electrons nearly fill whole bands, so the real one may well be a semiconductor."]}, "run_times": {"this_property": ["Our DFT code, r²SCAN single point with density of states (14 atoms, 384 k-points, 2,156-point k-mesh for the density of states, spin-polarised): 7.7 min on 16 vCPUs (Intel Xeon)."]}}